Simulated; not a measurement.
{"formula": "Li4AlRuO6", "space_group": "C2", "property": "refractive index and optical absorption", "method": {"name": "r²SCAN by independent particles, moved to HSE06's gap, without excitons, local fields, phonons or spin–orbit coupling", "program": "dft", "known_error": "We have no test on magnets, and in our tests on 54 other crystals with direct gaps over 1.2 eV, it missed the refractive index measured below the gap by 3% on average."}, "notes": ["In a magnet one shift for all transitions is crude, and those within an ion's own shell, which colour many such crystals, are missing.", "The onsets share the error of HSE06's gap. In our one test on a magnet of a 4d or 5d metal HSE06's gap was about 2 eV wider than the measured one, and in 44 magnetic insulators of 3d metals it missed by 0.7 eV on average.", "The remaining notes are on the crystal's structure and ground state.", "A non-collinear magnetic order, of which none was calculated, may be lower.", "r²SCAN can choose the wrong magnetic order, or give one to a crystal that really has none."], "caution": "The crystal's structure or ground state is in some doubt; see the notes after the results.", "values": {"refractive_index_at_long_wavelengths": 2.13, "electronic_permittivity": 4.53, "refractive_index_at_589_nm": 2.24, "refractive_index_at_589_nm_by_polarisation": {"perpendicular to the ab plane": 2.12, "at 19° from b": 2.27, "at 19° from a": 2.33}, "birefringence_at_long_wavelengths": 0.155, "birefringence_at_589_nm": 0.209, "abbe_number": 10, "onset_of_direct_absorption_at_1_per_μm_eV": 2.93, "onset_above_band_gap_eV": 0.1, "onset_of_direct_absorption_at_10_per_μm_eV": 3.12, "direct_absorption_at_589_nm_per_μm": 0, "efficiency_of_an_ideal_solar_cell_0.5_μm_thick_by_direct_absorption_percent": 5.2}, "structure": {"cell": {"a": 4.993, "b": 8.633, "c": 5.037, "beta": 109.57}, "sites": [["Li", "2a", 0, 0, 0], ["Li", "2a", 0, 0.3192, 0], ["Li", "2a", 0, 0.6604, 0], ["Li", "2b", 0, 0.1593, 0.5], ["Al", "2b", 0, 0.8263, 0.5], ["Ru", "2b", 0, 0.4921, 0.5], ["O", "4c", 0.2204, 0.663, 0.7285], ["O", "4c", 0.2411, 0.8358, 0.2749], ["O", "4c", 0.2493, 0.98, 0.7255]], "relaxed_in": "r²SCAN", "starting_structure": "a calculated one from the Open Quantum Materials Database"}, "ground_state": {"method": "r²SCAN", "program": "dft", "energy_above_hull_meV_per_atom": 0, "magnetic_order": "antiferromagnetic"}, "notes_on_the_results": {"notes": ["Every transition is moved up by 1.36 eV, which makes the least direct gap 2.91 eV, as in HSE06. The band gap in HSE06 is 2.83 eV, and without phonons nothing is absorbed between the two.", "The transition across r²SCAN's least direct gap is weak: its Kane energy 2|p|²/m is 0.03 eV, as a mean over polarisations. No transition at that point up to 3.0 eV higher has a mean Kane energy of 1 eV.", "The polarisations' onsets lie close together: their spread, from where one reaches 1 per μm to where all do, is 0.07 eV.", "Up to 10 eV, the mean ε₂, smoothed by 0.1 eV, has 5 peaks, of which the lowest in energy and the most prominent are 2.5 at 3.3 eV, 4.1 at 4.9 eV, 4.2 at 6.7 eV and 7.1 at 7.4 eV.", "Sunlight (AM1.5G) offers 2.9 mA/cm² above the band gap of 2.83 eV, of which a film 500 nm thick on a mirror, with no reflection at its front, absorbs 2.3 by direct transitions. With only the radiative loss of a perfect absorber with that gap, a film's efficiency would be 5.2%.", "The remaining notes are on the crystal's structure and ground state.", "Without a U, the gap in r²SCAN of a compound with moments on an open d shell can be several times too narrow.", "The ground state leaves out spin–orbit coupling, which is strong on Ru, and can change or remove the moments, and with them the order and any gap."]}, "run_times": {"this_property": ["HSE06 single point with band energies (24 atoms, 40 k-points, bands at 6 k-points, spin-polarised): 65 s on 16 vCPUs (Intel Xeon).", "r²SCAN single point with independent-particle optics (24 atoms, 256 k-points, 131 bands, k·p interpolation between the k-points, spin-polarised): 73 s on 16 vCPUs (AMD EPYC).", "r²SCAN single point with independent-particle optics (24 atoms, 256 k-points, 1 k-point for the optics, 41 empty bands, spin-polarised): 41 s on 16 vCPUs (AMD EPYC).", "Together these used 48 vCPU-minutes."]}}